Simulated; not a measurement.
{"property": "XPS core-level shifts at a defect", "host": "α-quartz SiO₂", "formula": "SiO2", "space_group": "P3_221", "defect": "C on a site of Si next to an interstitial H", "symbol": "C_Si–H_i(+1)", "charge": 1, "series": ["Core-level shifts of C in α-quartz SiO₂", "Core-level shifts of the host's atoms around a guest on a site of Si next to an interstitial H in α-quartz SiO₂"], "method": "Every value is calculated by DFT, and not measured, in the plane-wave PAW program VASP 6.6.1. The cell has 144 sites, on a lattice from r²SCAN in our DFT code, with one mean-value k-point, a cutoff of 410 eV and the PAW files C, H, O and Si_GW. The start is the lowest state of this charge in an earlier search of many sites, shapes and spins, in r²SCAN and HSE06. Its relaxation is in the meta-GGA r²SCAN, as a closed shell. That state's bonds, charges and core levels are used to choose at most three atoms, within 5.5 Å of the defect. On that structure, r²SCAN, the screened hybrid HSE06 and the GGA PBEsol give each one's binding energy as the difference of two total energies (ΔSCF), without and with a whole core hole. Its electron leaves the cell, the valence electrons relax, and the atoms and the other core electrons are held. The hole has no spin, and there is no spin–orbit coupling. Such an energy holds a constant of the PAW file, so only its shift is given, from a reference in the same supercell. Our own code aligns each cell with the perfect one by its far atoms' core levels, and takes out the potential of a charged defect's images, as Kumagai and Oba's point charges (Phys. Rev. B 89, 195205) in the crystal's calculated static permittivity. Bader charges are from critic2, with the smooth valence density summed in the whole density's basins, so they can differ from all-electron ones. The warm-ups start from neutral atoms' density, which in a charged cell draws a harmless warning from VASP's mixer (BRMIX).", "definitions": "A positive shift is to a higher binding energy. It's that between two peaks of one sample, with one Fermi level, in the limit of few defects. A defect that moves the Fermi level also moves all the peaks together, which isn't counted. A charged defect's own potential is counted, with no screening by free carriers or by a nearby defect of the other sign. The initial-state part is from the Kohn–Sham core level in the ground state, and the screening part is the rest, which is negative where the electrons screen the hole better than at the reference. The final state is the one that an SCF with a closed shell reached, and there are no satellites, widths or intensities. Few atoms lie beside a dilute defect, so a shift doesn't show that its peak could be seen. A small v is a vacancy.", "lab_check": "This method missed its lab check, whose mark was a mean miss of 25%. On 36 shifts of a host's atom with one or two known bonds changed, r²SCAN's mean miss was 0.63 eV, or 56% of the measured shifts' mean size (59% in HSE06 and 52% in PBEsol). Of the 34 that were measured at 0.3 eV or more, it gave 33 the right sign and 1 almost no shift, but it gave the smaller shift of Si–H in silicon the wrong sign. All are lines of O, C, Si, Ge or As, so no metal's line was checked, and none was measured at a lone defect in a bulk crystal. They are of the same bond at a surface, at an interface or in a film, where its strain, screening and charge differ. Our shift was too large in 13 of the 14 where our defect was charged (mostly O–H), and too small in 15 of the 22 where it was neutral. On 6 shifts between two forms of a guest, mostly in heavily doped or implanted samples, r²SCAN's mean miss was 2.55 eV (89%), with every sign right. Most of that miss is from two shifts in SiO₂ between forms of opposite charge, which it made about 2.5 times too large.", "known_error": "In our tests in r²SCAN, a cell about twice as large moved 35 shifts at 16 charged defects by a mean 0.02 eV (1.5% of their mean size) and at most 0.08, and 12 shifts at 6 neutral ones by a mean 0.04 eV (6%) and at most 0.15, at a deep defect in silicon. A cutoff of 600 eV with harder PAW files for the light elements moved 20 shifts by a mean 0.01 eV (0.7%). Like atoms' core levels in the perfect cells differ by up to 0.04 eV, and mostly by under 0.01, so a shift of under 0.1 eV means little. Searching 61 defects again, with three times the random moves, found a lower state at 7 of their 183 stable charges (4%).", "notes": ["H has no core level."], "lines": [{"line": "C 1s", "atom": "C1", "which": "the defect's own C", "neighbours_in_r²SCAN": "3 O at 1.28 to 1.29 Å", "Bader_charge_in_r²SCAN_e": 2.42, "against": "the line of C_Si(0) in the same crystal", "note": "With the hole the lowest empty level lies only 0.12 eV in r²SCAN and 0.09 eV in PBEsol above the highest filled one, at this k-point, and the far atoms feel only part of the charge that they do of a hole in the perfect crystal (64% in r²SCAN and 67% in PBEsol). So some charge may have fallen towards that hole, or another final state may lie close by, and this shift is less sure.", "shift_eV": {"r²SCAN": 1.12, "HSE06": 1.38, "PBEsol": 0.91}, "agreement_between_methods": "The three methods agree on the sign. They span 0.47 eV, or 41% of their mean size.", "parts_in_r²SCAN_eV": {"initial_state": 1.23, "screening": -0.11}, "alignment_and_images_included_in_r²SCAN_eV": 0.72, "reference_sites_in_r²SCAN": [{"neighbours": "4 O at 1.39 to 1.40 Å", "Bader_charge_e": 2.32}]}, {"line": "O 1s", "atom": "O3", "which": "an O that is bonded to H, and is on or near a site of its own, 1.0 Å from the nearest part of the defect", "neighbours_in_r²SCAN": "1 H at 0.97 Å and 1 Si at 1.63 Å", "Bader_charge_in_r²SCAN_e": -1.47, "against": "the line of O in the perfect crystal", "shift_eV": {"r²SCAN": 1.01, "HSE06": 1.03, "PBEsol": 0.96}, "agreement_between_methods": "The three methods agree on the sign. They span 0.07 eV, or 7% of their mean size.", "parts_in_r²SCAN_eV": {"initial_state": 0.78, "screening": 0.23}, "alignment_and_images_included_in_r²SCAN_eV": 0.67, "reference_sites_in_r²SCAN": [{"neighbours": "2 Si at 1.61 to 1.62 Å", "Bader_charge_e": -1.62}]}, {"line": "O 1s", "atom": "O6", "which": "of the O at and around the defect, the one with the largest initial-state shift, which is on or near a site of its own, 1.3 Å from the nearest part of the defect", "neighbours_in_r²SCAN": "1 C at 1.29 Å and 1 Si at 1.70 Å", "Bader_charge_in_r²SCAN_e": -1.37, "against": "the line of O in the perfect crystal", "shift_eV": {"r²SCAN": 2.96, "HSE06": 3.02, "PBEsol": 2.84}, "agreement_between_methods": "The three methods agree on the sign. They span 0.18 eV, or 6% of their mean size.", "parts_in_r²SCAN_eV": {"initial_state": 3.08, "screening": -0.12}, "alignment_and_images_included_in_r²SCAN_eV": 0.67, "reference_sites_in_r²SCAN": [{"neighbours": "2 Si at 1.61 to 1.62 Å", "Bader_charge_e": -1.62}]}], "structure_in_r²SCAN": {"shape": "One C lies 0.67 Å from a 4-fold site of Si, with 3 O at 1.28 to 1.29 Å. One H lies between the sites, with 1 O at 0.97 Å. Those two atoms are 2.88 Å apart.", "largest_force_eV_per_Å": 0.03, "triplet_above_the_closed_shell_at_this_structure_and_k_point_eV": 5.86, "nearest_and_most_shifted_atoms": {"columns": "atom, x, y and z (Å from the defect's middle), Bader charge (e), and initial-state shift (eV; C 1s, O 1s and Si 2p) from its own site in the perfect crystal, or for one of the defect's own atoms from its reference", "rows": ["C1 -1.214 -0.179 0.750 +2.42 +1.23", "H2 1.215 0.180 -0.750 +0.68 –", "O3 0.408 0.679 -0.958 -1.47 +0.78", "O4 -1.714 -0.947 -0.140 -1.38 +2.96", "O5 -1.789 0.952 0.943 -1.35 +2.95", "O6 -0.217 -0.514 1.503 -1.37 +3.08", "O7 3.028 -0.911 -0.438 -1.62 +0.98", "Si8 0.711 2.177 -1.530 +3.23 +0.51", "O9 2.201 2.136 -2.140 -1.62 +0.54", "O10 3.096 1.321 0.875 -1.62 +0.71", "Si11 0.517 -1.928 2.106 +3.23 +1.55", "Si12 -1.830 2.242 2.066 +3.23 +1.46", "O13 2.076 -1.664 -2.742 -1.62 +0.74", "Si14 -1.819 -2.056 -1.420 +3.24 +1.62", "O15 -2.877 -1.588 2.722 -1.62 +0.84", "Si16 4.037 0.194 0.207 +3.23 +0.70", "O17 0.662 -2.932 0.871 -1.61 +1.16", "O18 1.924 -1.513 2.745 -1.61 +1.11"]}, "references": {"C_Si(0)": "One C lies on a 4-fold site of Si, with 4 O at 1.39 to 1.40 Å."}, "primitive_cell_Å": ["4.9192 0.0000 0.0000", "-2.4596 4.2602 0.0000", "0.0000 0.0000 5.4160"], "supercell_matrix": [[-2, 1, 0], [-2, -3, 0], [2, 1, 2]], "nearest_image_Å": 13}, "run_times": ["r²SCAN relaxation in VASP, with core levels and a triplet's single point, 2 runs (144 to 145 atoms): 675 to 897 s each on 16 vCPUs (AMD EPYC).", "r²SCAN relaxation of the perfect cell in VASP, with core levels and Bader charges (144 atoms): 271 s on 16 vCPUs (Intel Xeon).", "r²SCAN single point in VASP, and its Bader charges in critic2, 3 runs (144 to 145 atoms): 181 to 196 s each on 16 vCPUs (AMD EPYC).", "r²SCAN single points without a core hole and with each, in VASP, from a semilocal warm-up, 3 runs (144 to 145 atoms): 248 to 782 s each on 16 vCPUs (AMD EPYC).", "HSE06 single point without a core hole, in VASP, from a semilocal warm-up, 3 runs (144 to 145 atoms): 511 to 738 s each on 16 vCPUs (AMD EPYC).", "HSE06 single point with a core hole, in VASP, from a semilocal warm-up, 5 runs (144 to 145 atoms): 548 to 1,044 s each on 16 vCPUs (AMD EPYC).", "PBEsol single points without a core hole and with each, in VASP, from a semilocal warm-up, 3 runs (144 to 145 atoms): 157 to 306 s each on 16 vCPUs (AMD EPYC).", "PBEsol single point without a core hole, in VASP, from a semilocal warm-up (144 atoms): 74 s on 16 vCPUs (Intel Xeon)."]}